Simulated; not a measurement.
{"formula": "SrV2F12", "space_group": "P-4m2", "property": "large polarons", "method": {"name": "r²SCAN+rVV10, by Fröhlich's model and Feynman's solution of it, from the band masses, the Born charges and the vibrations at Γ, with the response to a field in r²SCAN", "program": "dft", "known_error": "In our tests on six simple semiconductors and halides, the electrons' coupling lay within 20% of the value that follows from measurements in five (listed by Devreese, arXiv:cond-mat/0004497) and was half of it in CuCl (whose measured phonon we took from memory), and holes, edges of d or f bands and compounds of Pb, Bi or Po weren't tested."}, "notes": ["The remaining notes are on the crystal's structure and ground state.", "The gap of a halide in r²SCAN+rVV10 is typically 25 to 35% too narrow, by our tests."], "caution": "The crystal's structure or ground state is in some doubt; see the notes after the results.", "structure": {"cell": {"a": 5.224, "c": 8.033}, "sites": [["Sr", "1a", 0, 0, 0], ["V", "2g", 0, 0.5, 0.2717], ["F", "2g", 0, 0.5, 0.033], ["F", "2g", 0, 0.5, 0.4843], ["F", "8l", 0.2343, 0.2582, 0.2469]], "relaxed_in": "r²SCAN+rVV10", "starting_structure": "a calculated one, made by putting other elements into a structure from the Materials Project or the Crystallography Open Database and relaxing it with the learned potential PET-OMat"}, "values": {"electron_frohlich_coupling": null, "electron_polaron_binding_meV": null, "electron_polaron_mass_m_e": null, "hole_frohlich_coupling": null, "hole_polaron_binding_meV": null, "hole_polaron_mass_m_e": null, "mean_longitudinal_polar_phonon_meV": null}, "ground_state": {"method": "r²SCAN+rVV10", "program": "dft", "energy_above_hull_meV_per_atom": 55, "magnetic_order": "none"}, "notes_on_the_results": {"notes": ["A vibration at Γ is imaginary, at 52i cm⁻¹, so the crystal would distort. That vibration's kinetic energy is 100% F. The model can't be solved with that vibration. ε∞, which doesn't depend on the vibrations, is 2.32.", "The remaining notes are on the crystal's structure and ground state.", "The crystal lies 55 meV per atom above another structure of this formula, one built by analogy with a form of MgCr₂F₁₂, in space group P-1."]}, "run_times": {"this_property": ["r²SCAN+rVV10 finite-difference Γ-point phonons with their ground state (15 atoms, 36 k-points): 36 s on 16 vCPUs (AMD EPYC).", "r²SCAN DFPT permittivity and Born charges with their ground state (15 atoms, 36 k-points, further k-points of its own for the field's response): 30 s on 4 vCPUs (AMD EPYC).", "r²SCAN+rVV10 single point with band energies, 2 runs (15 atoms, 36 k-points, bands at 49 k-points): 7 to 8 s each on 16 vCPUs (AMD EPYC).", "r²SCAN+rVV10 single point with band energies, 2 runs (15 atoms, 36 k-points, bands at 3 k-points): 10 to 12 s each on 4 vCPUs (AMD EPYC).", "Together these used 17 vCPU-minutes."]}}